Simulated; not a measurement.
{"formula": "Nb3SeCl7", "space_group": "P3m1", "property": "Bader charges", "method": {"name": "r²SCAN+rVV10, with Bader's analysis of the density", "program": "our DFT code", "known_error": "In our tests on over 100 crystals, our DFT code's and VASP's mean charges of an element differed by 0.01 e in the median, and by about 0.3 e at most, in perchlorates, where our DFT code's match a calculation with all the electrons."}, "notes": ["Sites are numbered by element in the order of the structure's list, and are given only where an element's atoms differ by 0.05 e or more.", "A Bader charge is not an oxidation state: in a salt it's usually smaller, and in an alloy it also counts how the atoms share the space.", "Our own script averages the atoms' charges, and gives any maximum of the density on a bond between two like atoms of a non-metal or metalloid to those atoms."], "caution": "The crystal's structure or ground state is in some doubt; see the notes after the results.", "values": {"mean_charges_e": {"Nb": 1.63, "Se": -0.64, "Cl": -0.61}, "charges_of_unlike_sites_e": {"Cl1": -0.66, "Cl2": -0.63, "Cl3": -0.57}, "mean_basin_volumes_Å3": {"Nb": 13.2, "Se": 27.5, "Cl": 26.4}}, "structure": {"cell": {"a": 6.828, "c": 6.239}, "sites": [["Nb", "3d", 0.1394, 0.8606, 0], ["Se", "1a", 0, 0, 0.3031], ["Cl", "1b", "1/3", "2/3", 0.7809], ["Cl", "3d", 0.5002, 0.4998, 0.2138], ["Cl", "3d", 0.8317, 0.1683, 0.7497]], "relaxed_in": "r²SCAN+rVV10", "starting_structure": "a calculated one, made by putting other elements into a structure from the Materials Project or the Crystallography Open Database and relaxing it with the learned potential PET-OMat"}, "ground_state": {"method": "r²SCAN+rVV10", "program": "our DFT code", "energy_above_hull_meV_per_atom": 0, "magnetic_order": "none"}, "notes_on_the_results": {"notes": ["The remaining notes are on the crystal's structure and ground state.", "At its size, the gap in r²SCAN+rVV10 is typically 20 to 40% too narrow, by our tests, and can be under half the real one."]}, "run_times": {"this_property": ["Our DFT code, r²SCAN+rVV10 single point with Bader charges (11 atoms, 180 k-points): 29 s on 4 vCPUs (Intel Xeon)."]}}